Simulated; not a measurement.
{"formula": "Pb2ScTaO6", "space_group": "Fm-3m", "property": "lattice thermal conductivity", "of": {"temperature_K": 300}, "method": {"name": "harmonic phonons by finite displacements in r²SCAN", "program": "Our DFT code for the forces and phonopy 4.13 for the interpolation, with our own scripts for the force constants and sums", "known_error": "In our tests of r²SCAN, 11 of 136 crystals with a measured structure had an imaginary mode, and in 7 crystals whose lowest mode was at 20i to 73i cm⁻¹, VASP's lay within 9 cm⁻¹ of it."}, "notes": ["The vibrations are calculated without spin–orbit coupling, which can shift them with such heavy atoms.", "The remaining notes are on the crystal's structure and ground state.", "A real form can lie above another if it is made at high pressure or temperature. DFT can also misrank two forms, as r²SCAN puts rutile above anatase, and hcp Co above bcc.", "In a wide-gap oxide of Ti, V, Nb, Ta, Mo or W, the gap in r²SCAN is typically 0 to 15% below the measured edge of absorption, by our tests.", "With spin–orbit coupling a gap in r²SCAN is usually too narrow, so it needn't be nearer the real one than the gap without."], "caution": "Some of these results are doubtful; see the notes after them.", "structure": {"cell": {"a": 8.132}, "sites": [["Pb", "8c", 0.25, 0.25, 0.25], ["Sc", "4a", 0, 0, 0], ["Ta", "4b", 0.5, 0.5, 0.5], ["O", "24e", 0.2563, 0, 0]], "relaxed_in": "r²SCAN", "starting_structure": "a calculated one from the Materials Project"}, "values": {"conductivity_W_per_m_K": null}, "ground_state": {"method": "r²SCAN", "program": "our DFT code", "energy_above_hull_meV_per_atom": 37, "magnetic_order": "none"}, "notes_on_the_results": {"notes": ["No conductivity was calculated, since the Boltzmann equation needs every phonon to be real.", "There are imaginary modes at 6 of the 6 wavevectors that were calculated. The lowest calculated mode is 151i cm⁻¹ at Γ. It has 100% of its kinetic energy on O. O moves furthest. So the crystal would distort at 0 K, unless zero-point motion prevents it. Heat can make such a structure stable, which harmonic phonons can't show.", "The remaining notes are on the crystal's structure and ground state.", "Another structure of this formula, one from our own calculations in space group R3, lies 25 meV per atom below the crystal."]}, "run_times": {"this_property": ["Our DFT code, r²SCAN single point, 5 runs (10 atoms, 128 k-points): 6 to 17 s each on 4 vCPUs (AMD EPYC), summing to 71 s.", "Our DFT code, r²SCAN single point, 20 runs: from 7 s (20 atoms, 64 k-points) to 28 s (40 atoms, 32 k-points) on 16 vCPUs (AMD EPYC), summing to 6.5 min.", "Our DFT code, r²SCAN DFPT permittivity and Born charges with their ground state (10 atoms, 4×4×4 k-mesh, further k-points of its own for the field's response): 16 s on 4 vCPUs (AMD EPYC).", "phonopy, phonon spectrum and thermal properties from given force constants (10 atoms): 2 s on 4 vCPUs (Intel Xeon).", "phonopy, phonon density of states from given force constants (10 atoms): 2 s on 4 vCPUs (Intel Xeon).", "Together these used 1.8 vCPU-hours."]}}